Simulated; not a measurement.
{"property": "core-level binding energies and their shifts (XPS)", "surface": "bare monoclinic ZrO₂(-111)", "species": "BF3 (boron trifluoride), adsorbed whole. Its B is bonded to 1 O of the surface; 2 of its F are each bonded to 1 Zr of the surface.", "structure_from": "r²SCAN+rVV10 in our DFT code relaxed it, after a search with a learned potential. It's the lowest structure found in which the adsorbate stays whole, and its reactions, which may lead lower, weren't searched for. In that functional it lies at -2.48 eV from the clean slab and the free adsorbate.", "series": ["Core levels after adsorption of compounds of B on bare monoclinic ZrO₂(-111), changing the ligands", "Core levels after adsorption of the compounds MF3 on bare monoclinic ZrO₂(-111), changing the central atom M", "Core levels after adsorption of BF3 on bare oxides, changing the oxide", "Core levels after adsorption of BF3 on monoclinic ZrO₂(-111), changing how the surface is ended"], "slab": "The slab was cut from the bulk crystal, with 3 trilayers, of which the lowest is held. Its back is bare and relaxed. Here its cell has 72 O, 36 Zr, B and 3 F in all, on 1.33 nm², which makes 0.75 of the added species per nm².", "definition": "A binding energy is the energy that takes one electron out of that atom's core shell, with the other electrons relaxed and the nuclei held, as in the main line of an X-ray photoelectron spectrum (XPS). It counts from the clean face's vacuum level, with the substrate's own lines held where they are on the clean face, as spectra are aligned in practice. A measured spectrum counts from the sample's Fermi level, and so lies several eV lower, so it's the distances between the lines here, the substrate's included, that compare with one. A shift is this line less the other, so that a positive one is a higher binding energy. Its initial-state part is the change in the depth of the shell's Kohn–Sham level without a hole, and its final-state part is the rest, which is negative where the hole is better screened. Satellites, multiplets and vibrations are left out.", "method": "Plane-wave PAW DFT in VASP 6.6.1, in r²SCAN, HSE06 and PBEsol, all on that one structure, with a cutoff of 450 eV, real-space projectors, Gaussian smearing of 0.05 eV, the Γ point, and the Coulomb kernel cut off across the vacuum. The PAW files are O, Zr_sv, B and F. Each energy is the difference of two self-consistent total energies, with and without the hole (ΔSCF). The hole is spherical and has no spin, and the rest of the core is frozen. The runs have no spin. The electron leaves the slab. Our own classical correction turns the thin slab, with a hole in every cell, into a thick solid with one hole. It treats the hole as a charge in a layered dielectric (after Komsa and Pasquarello, Phys. Rev. Lett. 110, 095505, 2013), whose permittivity is the slab's own answer to a field in r²SCAN. With a hole the bands' fillings are held, with few or no empty bands, so VASP's warnings of too few bands and of their order are expected. The energy is minimised until a step gains under 3 meV, or for at most 16 steps (twice, if those still gain over 30), in PBEsol from the ground state's orbitals, and then in each other functional from the last one's. That aims at the state which grows out of the ground state, though where the hole pulls an empty level down, electrons can drift into it. Charges are Bader's, from critic2, and count the hole's own. They're only a rough guide to a shift, since a hole makes its atom's basin swell, and the border between two atoms of one element moves easily. So a species' gain of Bader electrons overstates what the hole draws from the slab, most of all where its atom is bonded to the surface. A bond here is a distance within about 0.4 Å of the sum of two covalent radii.", "scale": "The calculation gives only differences, so each functional is made to match one measured line of each element, which no shift depends on: B 1s at 199.98 eV in BCl3 gas (as given by Beach, 1985); F 1s at 694.31 eV in HF gas (as given by Beach, 1985); Zr 3d5/2 at 178.8 eV from the Fermi level in zirconium (as given by the X-Ray Data Booklet), with HSE06 made to match r²SCAN on ZrCl4 gas instead; O 1s at 539.9 eV in H2O gas (as given by Ozaki et al., 2016). ", "known_errors": "Our lab check was on OH, water and small molecules on oxides, half of them on TiO₂. r²SCAN missed 14 measured shifts between two lines of one element in one sample by 0.30 eV on average, or 11% of their mean size (HSE06 by 0.31 eV and PBEsol by 0.29 eV), and by 1.1 at most, and had the right sign in 14 of the 14 of 0.2 eV or more. It missed 4 distances between lines of unlike elements by 0.34 eV on average, or 0.16% (HSE06 by 0.26 eV and PBEsol by 0.53 eV), and by 0.5 at most. That met our own marks. It had no case like this one, with such a species on this sort of substrate, so these values' errors may be larger. A transition metal's own line in a compound is less sure: r²SCAN missed 6 measured shifts of Ti, Cr, Fe and Co between gases by 0.45 eV on average, or 18% (HSE06 by 0.30 eV). The scale of Zr is set in a metallic crystal, and carries over to other materials less well. On such scales r²SCAN's binding energies of gases were off from measurements by -0.1 to +0.1 eV for Sn, -1.2 to -0.3 eV for Ti, -1.1 to -0.3 eV for Cr, +0.3 to +0.4 eV for Fe and +0.2 to +0.9 eV for Co (at most 0.3%), and no other element was tested. A distance between such a line and another element's has that error too, and shifts between like compounds should be surer. On the molecules by which we chose the PAW files, r²SCAN's shifts differed on average from those of all-electron PySCF, whose whole core relaxes, by 0.10 eV for B (3%; 5 molecules; 0.12 eV in the final-state part alone), 0.03 eV for F (3%; 8 molecules; 0.01 eV in the final-state part alone), 0.05 eV for Zr (2%; 4 molecules; 0.05 eV in the final-state part alone) and 0.03 eV for O (2%; 8 molecules; 0.05 eV in the final-state part alone). In tests on a few insulators and semiconductors, a line moved by 0.03 eV on average and 0.16 at most with the holes twice as far apart, at the same coverage (21 holes, in PBEsol); by 0.03 eV on average and 0.10 at most with a thicker slab (9 holes, in PBEsol); by 0.01 eV on average and 0.08 at most with a finer k-mesh (15 holes, in PBEsol); by 0.03 eV on average and 0.13 at most with a cutoff of 600 eV and exact projectors (9 holes, in r²SCAN). Between our thin slabs of one compound, the distance of the substrate's own lines from each other varies by up to about 0.4 eV (0.7 in SrTiO₃). No shift of a surface species from a free molecule was checked against measurements, and such a one also has the error of the face's vacuum level. The lines are for this coverage, and include the field of the species in the other cells. In three PBEsol tests outside metals, a quarter of the coverage moved a line by 0.14 to 0.37 eV, or 14 to 27% of the species' change to the vacuum level. A line also depends on its structure: bonds 0.02 Å shorter moved one molecule's Hf 4f by 0.22 eV.", "substrate": {"about": "Its own lines are of a hole on one atom near the clean slab's middle, which is only 4 Å under its outermost atoms, moved by their initial-state shifts to the mean of that element's atoms there.", "binding_energy_eV": {"Zr 3d5/2": {"r²SCAN": 186.73, "HSE06": 186.76, "PBEsol": 186.43}, "O 1s": {"r²SCAN": 535.15, "HSE06": 535.18, "PBEsol": 535.34}}, "standard_deviation_of_those_atoms'_levels_in_r²SCAN_eV": {"Zr": 0.09, "O": 0.29}, "electronic_permittivity_in_the_slab's_middle_in_r²SCAN": 4.9, "change_of_the_vacuum_level_from_the_clean_face's_in_r²SCAN_eV": 0.61}, "lines": [{"line": "B 1s", "atom": "B1", "which_is": "B in BF3, bonded to 3 F, and to O of the surface", "atoms_like_it_with_itself": 1, "bond_lengths_ang": {"F": [1.34, 1.47, 1.5], "surface O": [1.41]}, "height_over_the_clean_face's_outermost_heavy_atom_ang": 1.1, "binding_energy_eV": {"r²SCAN": 198.98, "HSE06": 198.91, "PBEsol": 198.89}, "shifts": [{"from": "free BF3's B bonded to 3 F", "eV": {"r²SCAN": -3.93, "HSE06": -3.95, "PBEsol": -3.86}, "initial-state_part_in_r²SCAN_eV": -1.3, "final-state_part_in_r²SCAN_eV": -2.63}], "in_r²SCAN": {"bader_charge_without_and_with_the_hole_e": [2.45, 2.29], "species'_gain_of_bader_electrons_with_the_hole": 0.49, "correction_for_the_hole's_images_already_included_eV": 2.45}}, {"line": "F 1s", "atom": "F2", "which_is": "F in BF3, bonded to B, and to Zr of the surface", "atoms_like_it_with_itself": 2, "bond_lengths_ang": {"B": [1.47], "surface Zr": [2.32]}, "height_over_the_clean_face's_outermost_heavy_atom_ang": 1.2, "binding_energy_eV": {"r²SCAN": 691.15, "HSE06": 691.12, "PBEsol": 691.14}, "shifts": [{"from": "free BF3's F bonded to B", "eV": {"r²SCAN": -3.66, "HSE06": -3.69, "PBEsol": -3.65}, "initial-state_part_in_r²SCAN_eV": -1.26, "final-state_part_in_r²SCAN_eV": -2.4}], "in_r²SCAN": {"bader_charge_without_and_with_the_hole_e": [-0.83, -0.03], "species'_gain_of_bader_electrons_with_the_hole": 0.17, "range_of_the_like_atoms'_initial-state_shifts_from_this_one_eV": [0.0, 0.14], "correction_for_the_hole's_images_already_included_eV": 2.47}}, {"line": "F 1s", "atom": "F3", "which_is": "F in BF3, bonded to B", "atoms_like_it_with_itself": 1, "bond_lengths_ang": {"B": [1.34]}, "height_over_the_clean_face's_outermost_heavy_atom_ang": 2.3, "binding_energy_eV": {"r²SCAN": 691.05, "HSE06": 691.02, "PBEsol": 691.05}, "shifts": [{"from": "free BF3's F bonded to B", "eV": {"r²SCAN": -3.76, "HSE06": -3.8, "PBEsol": -3.73}, "initial-state_part_in_r²SCAN_eV": -2.18, "final-state_part_in_r²SCAN_eV": -1.58}], "in_r²SCAN": {"bader_charge_without_and_with_the_hole_e": [-0.84, 0.01], "species'_gain_of_bader_electrons_with_the_hole": 0.15, "correction_for_the_hole's_images_already_included_eV": 2.67}}, {"line": "Zr 3d5/2", "atom": "Zr4", "which_is": "surface Zr bonded to 6 O, and to F of the species", "atoms_like_it_with_itself": 2, "bond_lengths_ang": {"O": [2.1, 2.13, 2.14, 2.14, 2.16, 2.2], "species F": [2.26]}, "height_over_the_clean_face's_outermost_heavy_atom_ang": -1.3, "binding_energy_eV": {"r²SCAN": 186.93, "HSE06": 186.99, "PBEsol": 186.62}, "shifts": [{"from": "the substrate's own line", "eV": {"r²SCAN": 0.2, "HSE06": 0.23, "PBEsol": 0.19}, "initial-state_part_in_r²SCAN_eV": 0.09, "final-state_part_in_r²SCAN_eV": 0.11}], "in_r²SCAN": {"bader_charge_without_and_with_the_hole_e": [2.67, 2.72], "range_of_the_like_atoms'_initial-state_shifts_from_this_one_eV": [0.0, 0.1], "correction_for_the_hole's_images_already_included_eV": 2.11}}, {"line": "O 1s", "atom": "O5", "which_is": "surface O bonded to 2 Zr, and to B of the species", "atoms_like_it_with_itself": 1, "bond_lengths_ang": {"Zr": [2.09, 2.2], "species B": [1.41]}, "height_over_the_clean_face's_outermost_heavy_atom_ang": 0.0, "binding_energy_eV": {"r²SCAN": 535.85, "HSE06": 535.87, "PBEsol": 535.97}, "shifts": [{"from": "the substrate's own line", "eV": {"r²SCAN": 0.7, "HSE06": 0.7, "PBEsol": 0.63}, "initial-state_part_in_r²SCAN_eV": -0.31, "final-state_part_in_r²SCAN_eV": 1.01}], "in_r²SCAN": {"bader_charge_without_and_with_the_hole_e": [-1.46, -0.86], "correction_for_the_hole's_images_already_included_eV": 2.27}}], "agreement_of_the_functionals": {"shifts_whose_sign_they_agree_on": 5, "shifts_whose_sign_they_disagree_on": 0, "their_mean_span": "0.06 eV, or 2% of the shifts' mean size"}, "clean_face's_top_atoms'_binding_energies_in_r²SCAN_eV": ["O bonded to 2 Zr, 0.0 Å deep: 534.21", "Zr bonded to 6 O, 1.4 Å deep: 186.75", "O bonded to 3 Zr, 0.4 Å deep: 534.88", "Zr bonded to 7 O, 1.4 Å deep: 186.50", "O bonded to 4 Zr, 2.1 Å deep: 535.05", "O bonded to 3 Zr, 0.9 Å deep: 534.73", "O bonded to 3 Zr, 2.5 Å deep: 534.99"], "structure": {"about": "In Å, with z along the outward normal. The atoms with lines are numbered, and the rest of the species and the slab's nearest atoms follow.", "cell_ang": [[11.97, 0.0, 0.0], [-4.981, 11.115, 0.0], [0.0, 0.0, 22.0]], "atoms": ["B1 0.00 0.00 0.00", "F2 -1.34 0.58 0.14", "F3 0.46 -0.47 1.17", "Zr4 1.29 2.06 -2.43", "O5 -0.17 -0.90 -1.08", "F 0.88 1.14 -0.40", "Zr 0.80 -1.90 -2.64", "O -0.73 1.50 -2.44", "O 1.75 0.07 -3.05", "O 2.49 3.65 -3.20", "O 0.17 3.84 -2.08", "O 3.29 1.67 -1.70", "O 0.95 2.03 -4.60", "Zr -1.98 -0.06 -2.00", "O -1.01 -1.06 -3.52", "O -3.08 1.82 -1.57", "O -0.45 -3.49 -2.13", "O 2.61 -1.94 -1.56", "O -3.11 -2.00 -1.60", "Zr 2.10 0.20 -5.14", "Zr -1.86 3.32 -2.29", "Zr 2.25 3.64 -5.36", "Zr 1.39 5.54 -2.49", "Zr 4.41 3.58 -1.99", "Zr 3.82 -0.36 -2.25", "O 3.39 1.77 -5.31"]}, "run_times": ["the ground state of a slab in VASP, in PBEsol and then r²SCAN and then HSE06, with its answer to a field (112 atoms): 2,193 s on 16 vCPUs (AMD EPYC).", "a core hole of a slab in VASP, in PBEsol and then r²SCAN and then HSE06, 5 runs (112 atoms): 1,263 to 2,269 s each on 16 vCPUs (AMD EPYC, Intel Xeon)."]}